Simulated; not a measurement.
{"formula": "PdTe2", "space_group": "P-3m1", "property": "an insulator's band gap by Slater's half-occupation idea, a semilocal stand-in for GW", "method": {"name": "the DFT-1/2 method, starting from the crystal as relaxed in r²SCAN+rVV10", "program": "VASP 6.6.1; Quantum ESPRESSO 7.5 for the free atoms' tabulated potentials", "run_in": "PBEsol-1/2", "in_general": "Ferreira, Marques and Teles's method (2008) adds to PBEsol the change in an atom's potential on losing half an electron, cut off to give the widest gap. It is self-consistent, without spin–orbit coupling. Against Tran and Blaha's measured gaps (2017), ours average 0.3 eV too wide for 32 semiconductors (at worst 1.0), and too narrow for five wide-gap oxides (0.5), seven wide-gap halides (1.0), and copper(I) oxide and halides (0.9). Quantum ESPRESSO's atomic code gives that change in the potential, and VASP the levels. Our own scripts trim the change, add it to the PAW data, choose the shells and radii, and find the band edges.", "caveats": ["Its base functional and its rule for d shells were kept here partly because the alternatives overshot measured gaps further, and this crystal may have been among those compared."]}, "caution": "Some of these results are doubtful; see the notes after them.", "structure": {"cell": {"a": 4.052, "c": 5.161}, "sites": [["Pd", "1a", 0, 0, 0], ["Te", "2d", "1/3", "2/3", 0.2658]], "relaxed_in": "r²SCAN+rVV10", "starting_structure": "a measured one from the Crystallography Open Database"}, "values": {"band_gap_in_PBEsol-1/2_in_eV": 0, "excess_of_the_least_direct_gap_over_the_band_gap_in_PBEsol-1/2_in_eV": null}, "notes_on_the_results": {"notes": ["Band gap in PBEsol-1/2, by VASP, on the structure that r²SCAN+rVV10 gave: none, so it is a metal.", "In plain PBEsol, the valence top's projection on the atoms' orbitals is 58% Te p and 38% Pd d. Several sets of shells were tried. Of those that ended with their shells at the top, this one gave the widest gap. Half an electron was taken from Te 5p.", "The radius was scanned on a coarser k-mesh, where plain PBEsol gives no gap, and its bands overlap by at least 1.52 eV. With Te 5p's potential cut off at any of 9 radii from 0.44 to 2.90 Å, there is no gap.", "With the correction, the projection is 53% Te p and 44% Pd d at the valence top, and 65% Pd d and 28% Te p at the conduction bottom. Both edges have much Te p in them. The correction lowers all of a shell's orbitals alike, so the method is unreliable for such a gap.", "Band gap in r²SCAN+rVV10 itself, by our DFT code in the ground state: none, so it is a metal."], "on_the_method": {"caveats": ["With the correction, the projection is 53% Te p and 44% Pd d at the valence top, and 65% Pd d and 28% Te p at the conduction bottom. Both edges have much Te p in them. The correction lowers all of a shell's orbitals alike, so the method is unreliable for such a gap."]}}, "run_times": {"this_calculation": ["VASP, PBEsol-1/2 ground state and band-edge search, with the coarser runs that choose the correction (3 atoms, 384 k-points): 7.5 min on 16 vCPUs (AMD EPYC)."]}}